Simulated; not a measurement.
{"formula": "Ti2Ta5Nb", "space_group": "I4/mmm", "property": "electric field gradients and quadrupole couplings", "method": {"name": "r²SCAN", "program": "dft", "known_error": "In our tests on 74 crystals, none a known magnet or with a U, 83 quadrupole couplings lay typically 10% from the measured ones, but small ones can be far off, and in four salts with nearly degenerate d orbitals Fe's Mössbauer splittings were mostly 1.6 to 3 times too large."}, "notes": ["The gradients are for atoms at rest. Vzz is the tensor's principal value of largest size. A coupling is the size of eQVzz/h, for the isotope's tabulated quadrupole moment Q (Stone, IAEA, INDC(NDS)-0833, 2021). A site's number counts its element's sites in the structure's order.", "Spin–orbit coupling is left out, which can move the gradients at and beside Ta. In our tests it moved some heavy elements' by next to nothing, and Bi's in Bi₂Se₃ by over half.", "The gradients are those of the magnetic state, whose order, uneven filling of the orbitals or slight distortion can give a site a gradient or an asymmetry that the structure's symmetry forbids. Where it makes a site's atoms differ, the largest is given. An NQR line leaves out the hyperfine field of that order, which would split it.", "The remaining notes are on the crystal's structure and ground state.", "r²SCAN can give a metal moments that are too large, or that the real one lacks, and can choose the wrong order."], "caution": "Some of these results are doubtful; see the notes after them.", "values": {"sites": {"Ti": {"Vzz_1e21_V_per_m2": 0.66, "asymmetry": 0.18, "isotope": "49Ti", "quadrupole_coupling_size_MHz": 3.94, "highest_NQR_line_MHz": 0.841}, "Ta1": {"Vzz_1e21_V_per_m2": -3.12, "asymmetry": 0.0, "isotope": "181Ta", "quadrupole_coupling_size_MHz": 239, "highest_NQR_line_MHz": 51.3}, "Ta2": {"Vzz_1e21_V_per_m2": -9.97, "asymmetry": 0.65, "isotope": "181Ta", "quadrupole_coupling_size_MHz": 764, "highest_NQR_line_MHz": 156}, "Nb": {"Vzz_1e21_V_per_m2": -1.83, "asymmetry": 0.0, "Vzz_axis": "along c", "isotope": "93Nb", "quadrupole_coupling_size_MHz": 14.1, "highest_NQR_line_MHz": 2.36}}}, "structure": {"cell": {"a": 6.587, "c": 6.572}, "sites": [["Ti", "4c", 0, 0.5, 0], ["Ta", "2a", 0, 0, 0], ["Ta", "8f", 0.25, 0.25, 0.25], ["Nb", "2b", 0, 0, 0.5]], "relaxed_in": "r²SCAN", "starting_structure": "a calculated one from the Alexandria database"}, "ground_state": {"method": "r²SCAN", "program": "dft", "energy_above_hull_meV_per_atom": 61, "magnetic_order": "antiferromagnetic"}, "notes_on_the_results": {"notes": ["By Löwdin's projections, Nb's d orbitals hold 4.51 electrons, and dxy + dx²−y² − (dxz + dyz)/2 − dz² is 0.00, with z along the axis of Vzz. These counts move charge from anions to cations, so they compare only between sites with like neighbours, and to about 0.03 electron. A positive imbalance makes Vzz more positive, but uneven p orbitals, which aren't counted, often outweigh it.", "At Ti, Ta1 and Ta2, a coarser mesh of k-points may change the gradient by up to a quarter, or by 0.04 × 10²¹ V/m² where it is small."]}, "run_times": {"this_property": ["r²SCAN single point with electric field gradients, 2 runs (16 atoms, spin-polarised): 31 s (320 k-points) and 75 s (640 k-points) on 16 vCPUs (Intel Xeon).", "r²SCAN single point (16 atoms, 360 k-points, spin-polarised): 60 s on 16 vCPUs (Intel Xeon).", "Together these used 44 vCPU-minutes."]}}